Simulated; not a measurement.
{"formula": "Li2UZr2S6", "space_group": "C2/m", "property": "band gap", "method": {"name": "HSE06, without phonons or spin–orbit coupling", "program": "dft", "known_error": "In our tests HSE06 left no gap in two magnets that are measured to have one of about 1 eV or more."}, "notes": ["The calculation keeps the crystal's symmetry, so it could miss a gap that needs orbitals or charges to order, or atoms to pair.", "The remaining notes are on the crystal's structure and ground state.", "A partly filled 5f shell has several states in r²SCAN, and a calculation can end in one that is up to 0.1 eV per atom above the lowest, with another gap and another ranking of the magnetic orders. In our tests, r²SCAN's volumes for metals with moments on uranium ran from 4% too small to 7% too large.", "DFT can miss strong correlation in the 5f bands of uranium, so the real states at the Fermi level may be quite different.", "r²SCAN can give a metal moments that are too large, or that the real one lacks, and can choose the wrong order."], "caution": "Some of these results are doubtful; see the notes after them.", "structure": {"cell": {"a": 6.474, "b": 11.319, "c": 6.586, "beta": 109.36}, "sites": [["Li", "4g", 0, 0.1691, 0], ["U", "2c", 0, 0, 0.5], ["Zr", "4h", 0, 0.3353, 0.5], ["S", "4i", 0.265, 0, 0.2519], ["S", "8j", 0.246, 0.323, 0.2556]], "relaxed_in": "r²SCAN", "starting_structure": "a calculated one from the Alexandria database"}, "values": {"band_gap_eV": 0.0}, "ground_state": {"method": "r²SCAN", "program": "dft", "energy_above_hull_meV_per_atom": 50, "band_gap_eV": 0.0, "band_gap_with_spin_orbit_eV": 0.0, "magnetic_order": "antiferromagnetic"}, "notes_on_the_results": {"notes": ["HSE06's state is the lower of two that were found with the d or f orbitals filled differently, by 2 meV per atom.", "The remaining notes are on the crystal's structure and ground state.", "The ground state's moments on uranium are the spins alone, without the orbital moments that spin–orbit coupling brings. The real moments on uranium, and their order, may be quite different, and in many such metals they vanish."]}, "run_times": {"this_property": ["HSE06 single point with band energies, 4 runs (22 atoms, 45 k-points, bands at 13 k-points, spin-polarised): 16 to 76 min each on 32 vCPUs (Intel Xeon), summing to 2.8 h.", "PBEsol+U single point, 3 runs (22 atoms, 9 k-points, spin-polarised): 16 to 46 s each on 4 vCPUs (Intel Xeon), summing to 82 s.", "PBEsol+U search for the lowest filling of the orbitals (22 atoms, 9 k-points, spin-polarised, light settings): 57 s on 4 vCPUs (Intel Xeon).", "Together these used 89 vCPU-hours."]}}